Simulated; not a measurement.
{"formula": "Ag3PS4", "space_group": "P-43n", "property": "Seebeck coefficient against doping and temperature", "of": {"carriers": "electrons"}, "method": {"name": "Boltzmann equation at a constant relaxation time, on r²SCAN's bands with spin–orbit coupling", "program": "The DFT code and BoltzTraP2 26.3.1", "known_error": "In our only tests with gaps over 1 eV in r²SCAN, on three oxides and TiCoSb, whose gaps reach 2.2 eV, it fell short of all 14 measured coefficients, typically by a third."}, "notes": ["BoltzTraP2 interpolated the bands from 80 k-points that symmetry leaves distinct, and misses further points near the edges by about 1 meV.", "Each mass is that of one parabolic band with as many electrons and the same conductivity or Seebeck coefficient.", "While one sign of carrier conducts, the coefficient depends on how the relaxation time changes with energy, and not on its length. The second set of values has scattering in proportion to the density of states, which in doped crystals missed measurements by more, nearly always falling short, and sometimes had the wrong sign.", "Doping only moves the Fermi level in the static crystal's bands, which is crude at 10²¹ per cm³. Phonon drag and polarons are left out, and whether the crystal can be so doped or so heated isn't calculated.", "The remaining notes are on the crystal's structure and ground state.", "r²SCAN puts Cu's and Ag's filled d levels too high, so such a compound's gap is typically 0.6 to 1.1 eV too narrow, and can close."], "caution": "Some of these results are doubtful; see the notes after them.", "values": {"net_doping_per_cm3": [1e+18, 1e+19, 1e+20, 1e+21], "seebeck_coefficient_microvolt_per_K": {"300 K": [-310, -134, -37, null], "600 K": [-401, -211, -73, null], "900 K": [-458, -267, -114, null]}, "seebeck_coefficient_with_scattering_by_density_of_states_microvolt_per_K": {"300 K": [-260, -96, -19, null], "600 K": [-348, -162, -35, null], "900 K": [-400, -208, -52, null]}, "conductivity_over_relaxation_time_1e18_per_ohm_m_s": {"300 K": [0.11, 1.1, 9.4, null], "600 K": [0.11, 1.1, 9.2, null], "900 K": [0.1, 0.99, 8.4, null]}, "undoped_seebeck_coefficient_microvolt_per_K": {"900 K": -376}, "undoped_seebeck_coefficient_with_scattering_by_density_of_states_microvolt_per_K": {"900 K": -654}, "undoped_conductivity_over_relaxation_time_1e18_per_ohm_m_s": {"900 K": 0.0059}, "undoped_carriers_of_each_sign_per_cm3": {"900 K": 4.7e+16}, "fermi_level_above_the_conduction_band_bottom_eV": {"300 K": [-0.03, 0.06, 0.29, null], "600 K": [-0.11, 0.03, 0.28, null], "900 K": [-0.22, -0.03, 0.25, null]}, "conductivity_mass_in_electron_masses": {"300 K": [0.25, 0.25, 0.3, null], "600 K": [0.26, 0.27, 0.31, null], "900 K": [0.28, 0.28, 0.34, null]}, "seebeck_mass_in_electron_masses": {"300 K": [0.24, 0.24, 0.27, null], "600 K": [0.24, 0.25, 0.27, null], "900 K": [0.26, 0.26, 0.3, null]}, "highest_power_factor_over_relaxation_time_1e10_W_per_m_K2_s": {"300 K": 2.0, "600 K": 5.4, "900 K": 18}, "doping_at_that_power_factor_per_cm3": {"300 K": 1e+19, "600 K": 3e+19, "900 K": 4e+20}, "seebeck_coefficient_at_that_power_factor_microvolt_per_K": {"300 K": -134, "600 K": -132, "900 K": -89}, "with_a_coefficient_of_at_least_100_microvolt_per_K": {"highest_power_factor_over_relaxation_time_1e10_W_per_m_K2_s": {"900 K": 11}, "doping_at_that_power_factor_per_cm3": {"900 K": 1e+20}, "seebeck_coefficient_at_that_power_factor_microvolt_per_K": {"900 K": -100}}, "gap_of_these_bands_eV": 1.2}, "structure": {"cell": {"a": 6.926}, "sites": [["Ag", "6c", 0.25, 0.5, 0], ["P", "2a", 0, 0, 0], ["S", "8e", 0.1718, 0.1718, 0.1718]], "relaxed_in": "r²SCAN", "starting_structure": "a calculated one from the Open Quantum Materials Database"}, "ground_state": {"method": "r²SCAN", "program": "dft", "energy_above_hull_meV_per_atom": 27, "magnetic_order": "none"}, "notes_on_the_results": {"notes": ["The bands have a gap of 1.20 eV, against a gap of 1.21 eV without spin–orbit coupling.", "Within 0.3 eV of their bottom, the conduction bands have minima at Γ (one valley).", "The undoped values hang on the gap, and the coefficient above all on the assumption that electrons and holes have the same relaxation time. At 900 K they hold only for a perfect crystal, since a real one's defects can outnumber so few carriers. At 300 and 600 K the gap is too wide for the sums to give them.", "A null Seebeck coefficient at one doping is where the Fermi level would lie over 0.5 eV beyond the gap, which wasn't calculated.", "The highest power factor is sought among the dopings of 10¹⁷ to 10²¹ per cm³ that give the coefficient the carriers' own sign, and leave the Fermi level within 0.5 eV of the gap. At 900 K it is still rising at one of those limits. At 900 K its coefficient is under 100 μV/K in size, so the carriers' own conduction of heat would leave a poor thermoelectric.", "The remaining notes are on the crystal's structure and ground state.", "The crystal lies 27 meV per atom above another structure of this formula, a measured one (COD 1510028) in space group Pmn2_1."]}, "run_times": {"this_property": ["r²SCAN+SOC single point with band energies, 3 runs (16 atoms, 32 k-points): from 19 s (bands at 14 k-points) to 40 s (bands at 64 k-points) on 16 vCPUs (AMD EPYC), summing to 87 s.", "BoltzTraP2, band interpolation and Boltzmann transport (16 atoms, 28 bands, 80 irreducible k-points): 4 s on 4 vCPUs (AMD EPYC).", "BoltzTraP2, band interpolation and search for valleys (16 atoms, 28 bands, 80 irreducible k-points): 2 s on 4 vCPUs (AMD EPYC).", "Together these used 24 vCPU-minutes."]}}